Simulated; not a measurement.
{"formula": "CuAl", "space_group": "P-6m2", "property": "plasma frequency and Fermi velocity", "method": {"name": "r²SCAN", "program": "The DFT code and BoltzTraP2 26.3.1", "known_error": "In our tests on 28 metals, its plasma frequencies missed the measured ones by 13% in the median and were mostly too high, most of all in the magnets Fe and FeSn, at 1.7 and 2.6 times the measured."}, "notes": ["BoltzTraP2 interpolated the bands from 549 irreducible k-points. The sums over the Fermi surface are at 300 K, without spin–orbit coupling. The plasma frequency is Drude's, unscreened. All electrons are taken to have one mean free path λ, which isn't calculated. Correlations that make electrons heavier are left out."], "caution": "The crystal's structure or ground state is in some doubt; see the notes after the results.", "structure": {"cell": {"a": 2.754, "c": 4.041}, "sites": [["Cu", "1a", 0, 0, 0], ["Al", "1d", "1/3", "2/3", 0.5]], "relaxed_in": "r²SCAN", "starting_structure": "a calculated one from the Alexandria database"}, "values": {"plasma_frequency_eV": 6.16, "rms_fermi_velocity_1e5_m_per_s": 9.65, "resistivity_times_mean_free_path_1e-16_ohm_m2": 13.7, "lowest_plasma_frequency_eV": 6.1, "highest_plasma_frequency_eV": 6.3, "resistivity_times_mean_free_path_along_best_axis_1e-16_ohm_m2": 12.7, "resistivity_times_mean_free_path_along_worst_axis_1e-16_ohm_m2": 14.2}, "ground_state": {"method": "r²SCAN", "program": "dft", "energy_above_hull_meV_per_atom": 101, "magnetic_order": "none"}, "notes_on_the_results": {"notes": ["The plasma frequency is 6.10 eV in the ab plane and 6.30 along c, with a root mean square of 6.16. On their own k-mesh, these sums have 0.21 states per eV and atom at the Fermi level.", "The resistivity times λ is 14.2 × 10⁻¹⁶ Ω m² in the ab plane and 12.7 along c, with a harmonic mean of 13.7.", "The remaining notes are on the crystal's structure and ground state.", "The crystal lies 101 meV per atom above another structure of this formula, a measured one (COD 9017528) in space group C2/m."]}, "run_times": {"this_property": ["r²SCAN single point with band energies, 3 runs (2 atoms, 1,960 k-points): from 5 s (bands at 231 k-points) to 6 s (bands at 549 k-points) on 4 vCPUs (AMD EPYC), summing to 16 s.", "BoltzTraP2, band interpolation and Boltzmann transport, 2 runs (2 atoms, 2 bands): 5 s (231 irreducible k-points) and 6 s (549 irreducible k-points) on 4 vCPUs (AMD EPYC).", "Together these used 1.8 vCPU-minutes."]}}